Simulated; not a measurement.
{"formula": "Si", "space_group": "Fd-3m", "property": "sound speeds, the Debye temperature, and rough estimates of the thermal conductivity", "method": {"name": "Christoffel's equation for sound, starting from the crystal as relaxed in RPBE", "program": "dft", "run_in": "RPBE", "by_quantity": ["Debye temperature, longitudinal speed of sound, transverse speed of sound: RPBE, from the elastic constants"], "in_general": "The elastic constants, from strained cells in the ground state's own method, give the speeds and the Debye temperature. Cahill's model gives the conductivity of a glass, and Slack's formula a rough one for the crystal, with no scattering calculated and the anharmonicity guessed from Poisson's ratio. In our test on 51 measured crystals, with r²SCAN's elastic constants, Slack's was typically off by a factor of 2.6, either way. The ground state's own program gives the stresses. Our own scripts fit the elastic constants to them, and apply the published formulas."}, "values": {"longitudinal_sound_speed_of_a_polycrystal_in_km/s": 8.65, "shear_sound_speed_of_a_polycrystal_in_km/s": 5.27, "Debye_mean_of_the_sound_speeds_in_km/s": 5.79, "highest_sound_speed_in_any_direction_in_km/s": 9.04, "lowest_sound_speed_in_any_direction_in_km/s": 4.64, "acoustic_impedance_of_a_polycrystal_in_MRayl": 19.4, "Debye_temperature_from_the_elastic_constants_in_K": 627, "least_lattice_thermal_conductivity_at_300_K_by_Cahill's_model_in_W/(m_K)": 1.11, "lattice_thermal_conductivity_at_300_K_by_Slack's_formula_in_W/(m_K)": 76.5}, "structure": {"origin_choice": 2, "cell": {"a": 5.502}, "sites": [["Si", "8a", 0.125, 0.125, 0.125]], "relaxed_in": "RPBE", "starting_structure": "a measured one from the Crystallography Open Database"}, "notes_on_the_results": {"notes": ["Sound, from the elastic constants by the DFT code's RPBE: in a polycrystal 8.65 km/s lengthwise and 5.27 in shear, from a bulk modulus of 85.0 GPa, a shear modulus of 62.1 GPa and a density of 2.24 g/cm³. Its acoustic impedance is 19.4 MRayl.", "The three waves' speeds in km/s are 8.16, 5.73 and 5.73 along a. Over all directions they range from 4.64 to 9.04.", "Debye temperature: 627 K, from a mean speed of 5.79 km/s, which is over the single crystal's directions and weights the slowest waves most.", "Cahill's model gives 1.11 W/(m K) at 300 K for the conductivity that its lattice would have as a glass, which is roughly the least that it could have.", "Slack's formula gives 76 W/(m K) at 300 K, for 2 atoms in the primitive cell and a Grüneisen parameter of 1.31, which is only guessed from Poisson's ratio, 0.21. No scattering of phonons was calculated."]}, "run_times": {"this_calculation": ["RPBE relaxation in a fixed cell for the elastic constants, 2 runs (2 atoms, 11×11×11 k-mesh, 3 steps): 4 s each on 4 vCPUs (Intel Xeon)."]}}